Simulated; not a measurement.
{"material": "R-3m LiPb(10-11) on I4/mcm W₂B(001)", "family": "joints between two conductors", "design": {"substrate": "W2B", "film": "LiPb", "fit": 1}, "method": "One abrupt interface between two stoichiometric slabs in vacuum, at 0 K, with the film strained to the substrate. Indices are on the axes of each space group's standard setting. Each crystal was relaxed beforehand in r²SCAN+rVV10 in VASP. The learned potential PET-MAD ranked its faces and endings, and with D3 chose the arrangement, and but for magnetic metals and some other magnets set the film's thinning and inner displacements and each slab's far face, which DFT holds as they are. r²SCAN+rVV10 in our DFT code (PAW, 480 eV, dipole correction) relaxed up to 6 Å on each side of the interface, and the same atoms of each slab alone, for up to three pairs of endings. The values are those of the pair with the highest work of separation less the cost of its two cuts, which is the potential's less what the bare slabs gain in DFT.", "check_against_measurements": {"summary": "The works were compared with published values for 30 pairs. The 6 pairs of solid elements, whose values rest on estimated surface energies, were 0.27 J/m² off (root mean square), but the 24 of a metal on a carbide, nitride or boride, mostly measured as liquid drops and then raised by 28% (the median by which the solid metals' calculated surface energies exceed their liquids' measured surface tensions), were 1.3 J/m² too high on average, and their differences hardly beat predicting none (1.15 against 1.26 J/m²). The work functions of 41 faces, nearly all of elements, were 0.31 eV off, and 0.11 eV too low on average. Works between other compounds, and the distance, are unchecked. About a fifth of the library was added after this comparison: most of its magnets, ordered alloys and semimetals, every crystal of over 24 atoms, and those with Pr, Nd or a noble gas.", "properties": {"work of separation": {"bar": "missed, with an error in a change of 1.18 J/m², against a bar of 0.45 and 1.44 for predicting no change", "least_change_taken_as_resolved": "1.45 J/m²"}, "contact potential": {"bar": "missed, with an error in a change of 0.41 eV, against a bar of 0.30 and 0.82 for predicting no change", "least_change_taken_as_resolved": "0.45 eV"}}}, "warnings": ["Nothing tests how far the two crystals would react in time, or whether this interface could be grown. Other faces, endings or oxygen contents can give very different values."], "substrate": {"formula": "W2B", "space_group": "I4/mcm", "lattice_lengths_A": [5.542, 5.542, 4.753], "face": "(001)", "cells_in_the_ending": 1, "outer_planes_before_relaxing": "W₄, B₂ at 1.2 Å, W₄ at 2.4 Å", "on_the_relaxed_bare_face": "each element's outermost atom lies at a depth of 0.0 Å for W and 0.8 Å for B", "bare_work_function_eV": 5.15}, "film": {"formula": "LiPb", "space_group": "R-3m", "lattice_lengths_A": [4.973, 4.973, 6.115], "face": "(10-11)", "cells_in_the_ending": 1, "outer_planes_before_relaxing": "Pb, Li at 1.8 Å", "on_the_relaxed_bare_face": "each element's outermost atom lies at a depth of 0.0 Å for Pb and 1.7 Å for Li", "note": "The lattice lengths are the unstrained crystal's, and the bare levels the strained film's.", "bare_work_function_eV": 4.08}, "fit": "5 cells of LiPb(10-11) on 2 of W₂B(001), with [11-2-3] along [1-10], in 61.4 Å² and 100 atoms; the film is strained by −0.3% and −0.6% in the plane and +0.8% along its normal", "values": {"work_of_separation_J_per_m2": 2.59, "shortest_distance_across_A": 2.89, "contact_potential_eV": -1.07}, "standard_errors": {}, "definitions": {"work_of_separation_J_per_m2": "The energy to part the interface into two relaxed slabs, with the film still strained.", "shortest_distance_across_A": "The shortest distance between an atom of the substrate and one of the film.", "contact_potential_eV": "The film's work function less the substrate's, on the bare faces that join."}, "search": ["the learned potential PET-MAD, with D3's dispersion, relaxed 64 placings of 6 pairs of endings, and has a work of separation of 2.73 J/m² for this one", "W₂B ends, before relaxing and in one cell of its face, in W₄, B₂ at 1.2 Å, W₄ at 2.4 Å", "LiPb ends, before relaxing and in one cell of its face, in Pb, Li at 1.8 Å"], "other_endings": ["in the same DFT with W₂B ending in B, W₄ at 1.2 Å, B₂ at 2.4 Å (the cut goes through a plane of B₂, and leaves it partly filled, with B), which ranks 0.30 J/m² behind: contact potential −1.03 eV and work of separation 2.36 J/m², with a bare work function of 5.11 eV for W₂B and Pb–B nearest across (its joined cell's furthest atom, of B, moved 0.42 Å)", "in the same DFT with LiPb ending in Li, Pb at 1.8 Å, which ranks 0.42 J/m² behind: contact potential −2.35 eV and work of separation 2.16 J/m², with a bare work function of 2.80 eV for LiPb and Li–W nearest across (its joined cell's furthest atom, of Li, moved 2.72 Å; less sure, for a rearranged joined cell and a slab that may have changed form)"], "bonding": "shortest distance across 2.89 Å (Pb–W, the film's atom first); contacts within 1.17 times their covalent radii and 0.7 Å of both atoms' shortest: Pb–W 26.0 per nm² at 2.89–3.16 Å", "structure": {"cell_A": [[5.542, 5.542, 0.0], [-5.542, 5.542, 0.0], [0.0, 0.0, 38.4]], "symbols": "B B W W W W B B W W W W B B W W W W B B W W W W B B W W W W B B W W W W B B W W W W B B W W W W B B W W W W B B W W W W Li Pb Li Pb Li Pb Li Pb Li Pb Li Pb Li Pb Li Pb Li Pb Li Pb Li Pb Li Pb Li Pb Li Pb Li Pb Li Pb Li Pb Li Pb Li Pb Li Pb", "substrate_atoms": 60, "positions_from_the_learned_potential_A": [[-2.77, 8.31, 6.78], [-5.54, 5.54, 6.78], [-3.72, 6.49, 7.5], [3.73, 4.59, 7.5], [-0.95, 7.36, 7.5], [0.96, 3.72, 7.5], [0.0, 11.08, 8.71], [-2.77, 8.31, 8.71], [-0.95, 9.26, 9.86], [0.95, 1.82, 9.86], [1.82, 4.59, 9.86], [-1.82, 6.49, 9.86], [-2.77, 8.31, 11.08], [-5.54, 5.54, 11.08], [-3.7, 6.48, 12.23], [3.7, 4.61, 12.23], [-0.94, 7.38, 12.23], [0.94, 3.7, 12.23], [0.0, 11.08, 13.36], [-2.77, 8.31, 13.42], [-0.93, 9.27, 14.6], [0.93, 1.81, 14.6], [1.81, 4.61, 14.6], [-1.81, 6.47, 14.6], [2.77, 2.77, 15.73], [-5.54, 5.55, 15.9], [-3.73, 6.56, 16.94], [3.74, 4.54, 16.93], [-1.01, 7.33, 16.94], [1.0, 3.72, 16.94], [2.77, 8.31, 6.78], [0.0, 5.54, 6.78], [1.82, 6.49, 7.5], [-1.81, 4.59, 7.5], [-0.95, 1.82, 7.5], [0.96, 9.26, 7.5], [0.0, 5.54, 8.71], [2.77, 8.31, 8.71], [-0.95, 3.72, 9.86], [0.95, 7.36, 9.86], [-3.72, 4.59, 9.86], [3.72, 6.49, 9.86], [2.77, 8.31, 11.08], [0.0, 5.54, 11.08], [1.84, 6.48, 12.23], [-1.84, 4.61, 12.23], [-0.94, 1.84, 12.23], [0.94, 9.24, 12.23], [0.0, 5.54, 13.36], [2.77, 8.31, 13.38], [-0.95, 3.72, 14.62], [0.95, 7.36, 14.62], [-3.72, 4.59, 14.62], [3.72, 6.49, 14.62], [-2.77, 2.77, 15.93], [0.0, 5.54, 15.9], [1.81, 6.49, 16.93], [-1.81, 4.61, 16.94], [-0.96, 1.8, 16.94], [0.93, 9.27, 16.94], [-1.68, 6.1, 31.62], [-3.9, 4.99, 30.12], [-1.68, 6.1, 28.37], [-3.9, 4.99, 26.62], [-1.67, 6.1, 24.85], [-3.9, 5.02, 23.12], [-1.65, 6.16, 21.18], [-3.71, 4.94, 19.43], [2.75, 8.32, 31.62], [0.53, 7.21, 30.12], [2.76, 8.32, 28.37], [0.54, 7.21, 26.62], [2.76, 8.32, 24.85], [0.51, 7.2, 23.12], [-2.78, 2.78, 21.39], [0.59, 7.4, 19.43], [1.64, 4.99, 31.62], [-0.58, 3.89, 30.12], [1.65, 4.99, 28.37], [-0.57, 3.88, 26.62], [1.65, 4.99, 24.85], [-0.55, 3.9, 23.12], [1.63, 4.94, 21.2], [-0.61, 3.68, 19.43], [0.53, 1.67, 31.62], [3.86, 6.1, 30.12], [0.54, 1.67, 28.37], [3.86, 6.1, 26.62], [0.54, 1.67, 24.85], [3.87, 6.08, 23.12], [0.6, 1.65, 21.19], [3.67, 6.14, 19.43], [-0.58, 9.43, 31.62], [2.75, 2.78, 30.12], [-0.57, 9.43, 28.37], [2.75, 2.77, 26.62], [-0.57, 9.43, 24.85], [2.76, 2.78, 23.11], [-0.62, 9.45, 21.19], [2.76, 2.78, 19.22]], "relaxed_positions_A": [[-2.77, 8.31, 6.78], [-5.54, 5.54, 6.78], [-3.72, 6.49, 7.5], [3.73, 4.59, 7.5], [-0.95, 7.36, 7.5], [0.96, 3.72, 7.5], [0.0, 11.08, 8.71], [-2.77, 8.31, 8.71], [-0.95, 9.26, 9.86], [0.95, 1.82, 9.86], [1.82, 4.59, 9.86], [-1.82, 6.49, 9.86], [-2.77, 8.31, 11.08], [-5.54, 5.54, 11.08], [-3.72, 6.45, 12.23], [3.72, 4.63, 12.23], [-0.91, 7.37, 12.23], [0.92, 3.71, 12.23], [0.0, 11.08, 13.56], [-2.77, 8.31, 13.37], [-0.95, 9.22, 14.62], [0.96, 1.86, 14.62], [1.86, 4.58, 14.62], [-1.86, 6.5, 14.62], [2.77, 2.77, 15.81], [-5.54, 5.54, 15.68], [-3.62, 6.44, 16.91], [3.62, 4.64, 16.91], [-0.9, 7.46, 16.91], [0.9, 3.62, 16.91], [2.77, 8.31, 6.78], [0.0, 5.54, 6.78], [1.82, 6.49, 7.5], [-1.81, 4.59, 7.5], [-0.95, 1.82, 7.5], [0.96, 9.26, 7.5], [0.0, 5.54, 8.71], [2.77, 8.31, 8.71], [-0.95, 3.72, 9.86], [0.95, 7.36, 9.86], [-3.72, 4.59, 9.86], [3.72, 6.49, 9.86], [2.77, 8.31, 11.08], [0.0, 5.54, 11.08], [1.82, 6.45, 12.25], [-1.81, 4.63, 12.25], [-0.91, 1.81, 12.25], [0.91, 9.27, 12.25], [0.0, 5.54, 13.56], [2.77, 8.31, 13.31], [-0.99, 3.66, 14.65], [0.99, 7.42, 14.65], [-3.66, 4.55, 14.65], [3.67, 6.53, 14.65], [-2.77, 2.77, 16.22], [0.0, 5.54, 15.68], [1.61, 6.44, 17.01], [-1.61, 4.64, 17.01], [-0.9, 1.61, 17.01], [0.9, 9.47, 17.01], [-1.67, 6.09, 31.57], [-3.88, 4.99, 30.07], [-1.66, 6.09, 28.31], [-3.88, 4.98, 26.57], [-1.66, 6.09, 24.8], [-3.89, 5.01, 23.19], [-1.62, 6.22, 21.29], [-3.55, 4.96, 19.48], [2.77, 8.31, 31.57], [0.55, 7.2, 30.07], [2.77, 8.31, 28.31], [0.56, 7.2, 26.57], [2.78, 8.31, 24.8], [0.54, 7.18, 23.19], [-2.77, 2.77, 21.5], [0.58, 7.53, 19.48], [1.66, 4.98, 31.57], [-0.56, 3.88, 30.07], [1.67, 4.98, 28.31], [-0.55, 3.87, 26.57], [1.67, 4.98, 24.8], [-0.52, 3.9, 23.19], [1.63, 4.86, 21.29], [-0.58, 3.55, 19.48], [0.55, 1.66, 31.57], [3.88, 6.09, 30.07], [0.56, 1.66, 28.31], [3.88, 6.09, 26.57], [0.56, 1.66, 24.8], [3.91, 6.07, 23.19], [0.68, 1.63, 21.29], [3.55, 6.12, 19.48], [-0.56, 9.42, 31.57], [2.77, 2.77, 30.07], [-0.55, 9.42, 28.31], [2.77, 2.76, 26.57], [-0.55, 9.42, 24.8], [2.78, 2.77, 23.24], [-0.67, 9.45, 21.29], [2.77, 2.77, 19.17]], "largest_force_eV_per_A": 0.061}, "run_times": ["structure search with the learned potential PET-MAD and D3 (100 atoms): 279 s on 16 vCPUs (AMD EPYC).", "r²SCAN+rVV10 relaxation of a slab in our DFT code, 8 runs (40 to 100 atoms): 23 to 452 s each on 16 vCPUs (AMD EPYC, Intel Xeon).", "r²SCAN+rVV10 single point of a slab in our DFT code, 7 runs (40 to 100 atoms): 18 to 134 s each on 16 vCPUs (AMD EPYC)."]}